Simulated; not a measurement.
{"formula": "LaMgPtGe2", "space_group": "I-4m2", "property": "surface energy and work function", "of": {"face": "(1 0 1)", "terminations": ["half a plane of La, with Mg at 0.99 Å beneath it as cut", "half a plane of La, with Pt at 0.99 Å beneath it as cut"]}, "method": {"name": "r²SCAN on a slab", "program": "dft", "known_error": "In our r²SCAN tests, work functions were 0.2 eV too low on average and up to 0.7 (37 faces of 16 crystals), and five elements' mean surface energies within 21% of measurement; compounds' are untested."}, "notes": ["The surface stress is rough: in our test on one face of a metal, it went from 0.8 to 1.9 N/m with the mesh and the thickness.", "The cut leaves half of one plane on each side, and a face that ends in a whole plane can have very different values.", "The cut breaks 15.9 La–Ge (3.26 Å), 7.9 La–Mg (3.49 Å), 7.9 La–Pt (3.49 Å), 7.9 Mg–Pt (3.01 Å), 4.0 Mg–Ge (2.61 Å) and 4.0 Pt–Ge (2.61 Å) bonds per nm², for the two new faces together.", "The slab's two sides differ, so its energy and stress are their means, and any pair of numbers is in the order of the terminations.", "The slab is bare and stoichiometric. A learned potential (PET-OMat) chose its cut and starting positions, from which r²SCAN relaxed it, with its middle held. A reconstruction may have been missed, and no other thickness was tried.", "The values leave out spin–orbit coupling."], "structure": {"cell": {"a": 4.254, "c": 11.072}, "sites": [["La", "2a", 0, 0, 0], ["Mg", "2c", 0, 0.5, 0.25], ["Pt", "2d", 0, 0.5, 0.75], ["Ge", "4e", 0, 0, 0.387]], "relaxed_in": "r²SCAN", "starting_structure": "a guess, made by putting other elements into another crystal's structure, and relaxing or resizing it with learned potentials", "slab": {"atoms": 40, "thickness_A": 15.9, "surface_cell": {"a": 6.3, "b": 8.51, "gamma": 70.3}}}, "values": {"mean_surface_energy_J_per_m2": 1.31, "work_function_eV": [2.58, 2.81], "mean_tensile_surface_stress_averaged_over_directions_N_per_m": 0.8, "outer_atoms_move_out_from_slab_middle_A": [{"La": -0.32}, {"La": -0.27}]}, "ground_state": {"method": "r²SCAN", "program": "dft", "energy_above_hull_meV_per_atom": 0, "magnetic_order": "none"}, "notes_on_the_results": {"notes": ["Another cut of this face gives 1.18 J/m², as the mean of its two sides."]}, "run_times": {"this_property": ["The learned potential PET-OMat, first guess at the structure, which DFT may not use (5 atoms): 10 s on 4 vCPUs (AMD EPYC).", "The learned potential PET-OMat, screening and relaxations of candidate slabs, 3 runs (at most 112 atoms): from 20 s (1 face) to 2.1 min (12 faces) on 16 vCPUs, summing to 3.1 min.", "r²SCAN relaxation in a fixed cell, 6 runs (cell with vacuum): from 57 s (30 atoms, 36 k-points, 5 steps) to 4.7 min (60 atoms, 25 k-points, 6 steps) on 16 vCPUs (Intel Xeon), summing to 14 min.", "r²SCAN single point, 9 runs: from 25 s (10 atoms, 1,071 k-points) to 6.3 min (60 atoms, 49 k-points, cell with vacuum) on 16 vCPUs, summing to 19 min.", "r²SCAN single point, 2 runs (5 atoms): 3.3 min (2,873 k-points) and 4.7 min (2,184 k-points) on 4 vCPUs (Intel Xeon).", "Together these used 10 vCPU-hours.", "These runs were for 6 cuts of its faces together."]}}